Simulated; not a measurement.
{"formula": "Ba3Au3Ga2", "space_group": "Cmcm", "property": "electric field gradients and quadrupole couplings", "method": {"name": "r²SCAN", "program": "dft", "known_error": "These runs use's own PAW data, which differ from the ground state's."}, "notes": ["The gradients are for atoms at rest. Vzz is the tensor's principal value of largest size. A coupling is the size of eQVzz/h, for the isotope's tabulated quadrupole moment Q (Stone, IAEA, INDC(NDS)-0833, 2021). A site's number counts its element's sites in the structure's order.", "Spin–orbit coupling is left out, which can move the gradients at and beside Au. In our tests it moved some heavy elements' by next to nothing, and Bi's in Bi₂Se₃ by over half."], "caution": "Some of these results are doubtful; see the notes after them.", "values": {"sites": {"Ba1": {"Vzz_1e21_V_per_m2": -12.3, "asymmetry": 0.31, "isotope": "137Ba", "quadrupole_coupling_size_MHz": 70.0, "highest_NQR_line_MHz": 35.5}, "Ba2": {"Vzz_1e21_V_per_m2": 6.55, "asymmetry": 0.11, "isotope": "137Ba", "quadrupole_coupling_size_MHz": 37.4, "highest_NQR_line_MHz": 18.7}, "Au1": {"Vzz_1e21_V_per_m2": -28.6, "asymmetry": 0.73, "Vzz_axis": "along c", "isotope": "197Au", "quadrupole_coupling_size_MHz": 379, "highest_NQR_line_MHz": 206}, "Au2": {"Vzz_1e21_V_per_m2": 25.6, "asymmetry": 0.93, "Vzz_axis": "at 64° to its shortest bond (to Ga)", "isotope": "197Au", "quadrupole_coupling_size_MHz": 338, "highest_NQR_line_MHz": 192}, "Ga": {"Vzz_1e21_V_per_m2": 3.41, "asymmetry": 0.53, "isotope": "69Ga", "quadrupole_coupling_size_MHz": 14.1, "highest_NQR_line_MHz": 7.39}}}, "structure": {"cell": {"a": 4.706, "b": 12.203, "c": 16.143}, "sites": [["Ba", "4c", 0, 0.1303, 0.25], ["Ba", "8f", 0, 0.4206, 0.102], ["Au", "4c", 0, 0.8206, 0.25], ["Au", "8f", 0, 0.1452, 0.0431], ["Ga", "8f", 0, 0.2884, 0.5913]], "relaxed_in": "r²SCAN", "starting_structure": "a calculated one from the Alexandria database"}, "ground_state": {"method": "r²SCAN", "program": "dft", "energy_above_hull_meV_per_atom": 83, "magnetic_order": "none"}, "notes_on_the_results": {"notes": ["By Löwdin's projections in the DFT code, Au1's d orbitals hold 9.67 electrons, and dxy + dx²−y² − (dxz + dyz)/2 − dz² is +0.03, with z along the axis of Vzz; Au2's d orbitals hold 9.62 electrons, and dxy + dx²−y² − (dxz + dyz)/2 − dz² is −0.05, with z along the axis of Vzz. These counts move charge from anions to cations, so they compare only between sites with like neighbours, and to about 0.03 electron. A positive imbalance makes Vzz more positive, but uneven p orbitals, which aren't counted, often outweigh it.", "The gradient at Au1 and Au2 is less sure than the known error says. Those of linear gold(I) were 11 to 38% too small, and those of square-planar gold(III) up to 1.9 mm/s off, most of all where the measured one is near zero.", "At Ba1, Ba2 and Ga, a coarser mesh of k-points may change the gradient by up to a quarter, or by 0.04 × 10²¹ V/m² where it is small.", "Where the asymmetry is near 1, Vzz's sign and axis say little."]}, "run_times": {"this_property": ["r²SCAN single point with electric field gradients (16 atoms, 480 k-points): 6.0 min on 4 vCPUs (Intel Xeon).", "r²SCAN single point with electric field gradients on a coarser k-mesh as a check (16 atoms, 192 k-points): 49 s on 4 vCPUs (Intel Xeon).", "r²SCAN single point (16 atoms, 192 k-points): 39 s on 16 vCPUs (Intel Xeon).", "Together these used 38 vCPU-minutes."]}}